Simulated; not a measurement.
{"formula": "Pd3AuZn6", "space_group": "P2_1/m", "property": "relaxed structure and formation energy", "method": {"name": "r²SCAN", "program": "dft", "known_error": "On alloys and other crystals with few anions or none in our tests, it missed measured formation enthalpies by 0.05 eV per atom and volumes by 1.5% on average. Its competing phases and elements may have used any of our builds. Put on one zero, their energies agreed within 0.13 meV per atom in nine of ten, but about one magnetic run in fifty ended in another state."}, "notes": ["A learned potential took the relaxation's first steps, and DFT finished it. No distortion of lower symmetry was looked for, except any that an order of spins or orbitals brings, so the crystal may be unstable against one.", "The values with spin–orbit coupling rest on a further run, with no atom moved. All the others leave it out.", "The hull is built from a list of measured and predicted phases of these elements, in the same method. Most of those were relaxed by a learned potential and then loosely by DFT, which in a few left the potential's cell as it was.", "In our tests the cohesive energies of 22 transition metals missed by 0.4 eV per atom on average, and a compound carries its elements' errors in proportion.", "The states at the Fermi level are averaged over about 0.1 eV.", "A label such as Pd1 counts that element's sites, in the structure's order.", "The formation energy is relative to fcc Pd (ferromagnetic in r²SCAN, unlike the real metal; the moments lower that metal by about 10 meV per Pd atom), fcc Au and hcp Zn.", "Our list of phases has no other structure of this formula, so none was compared."], "structure": {"cell": {"a": 7.255, "b": 4.442, "c": 9.56, "beta": 111.41}, "sites": [["Pd", "2e", 0.0802, 0.25, 0.2156], ["Pd", "2e", 0.2988, 0.25, 0.0188], ["Pd", "2e", 0.6705, 0.25, 0.6287], ["Au", "2e", 0.8767, 0.25, 0.4231], ["Zn", "2e", 0.0766, 0.25, 0.7274], ["Zn", "2e", 0.2859, 0.25, 0.5134], ["Zn", "2e", 0.4799, 0.25, 0.32], ["Zn", "2e", 0.4984, 0.25, 0.8313], ["Zn", "2e", 0.6922, 0.25, 0.128], ["Zn", "2e", 0.8916, 0.25, 0.9255]], "relaxed_in": "r²SCAN", "before_relaxation": {"source": "a calculated one from the Alexandria database", "space_group": "P2_1/m", "cell": {"a": 7.366, "b": 4.497, "c": 9.642, "beta": 111.1}, "sites": [["Pd", "2e", 0.0816, 0.25, 0.2162], ["Pd", "2e", 0.2994, 0.25, 0.0195], ["Pd", "2e", 0.6698, 0.25, 0.6282], ["Au", "2e", 0.8771, 0.25, 0.423], ["Zn", "2e", 0.0747, 0.25, 0.7269], ["Zn", "2e", 0.2861, 0.25, 0.5138], ["Zn", "2e", 0.4807, 0.25, 0.3205], ["Zn", "2e", 0.4986, 0.25, 0.8312], ["Zn", "2e", 0.693, 0.25, 0.1278], ["Zn", "2e", 0.8916, 0.25, 0.9261]]}}, "values": {"formation_energy_eV_per_atom": -0.408, "energy_above_hull_meV_per_atom": 27, "cohesive_energy_eV_per_atom": 2.86, "band_gap_eV": 0.0, "states_at_fermi_level_per_eV_per_atom": 0.3, "unenhanced_sommerfeld_coefficient_mJ_per_K2_per_mol_of_atoms": 0.71, "density_g_per_cm3": 10.52, "volume_Å3_per_atom": 14.34, "magnetic_order": "none", "formation_energy_with_spin_orbit_eV_per_atom": -0.41, "band_gap_with_spin_orbit_eV": 0.0, "states_at_fermi_level_with_spin_orbit_per_eV_per_atom": 0.3, "dimensions_of_bonding": 3, "is_polar": false, "nearest_neighbours_Å": {"Pd–Zn": 2.6, "Au–Zn": 2.64, "Zn–Zn": 2.66}, "neighbours": {"Pd1": "8 Zn at 2.61 to 2.70 Å, 3 Pd (1 at 2.87 and 2 at 2.91 Å) and 1 Au at 2.87 Å [anticuboctahedron]", "Pd2": "11 Zn at 2.64 to 2.77 Å and 1 Pd at 2.87 Å [anticuboctahedron]", "Pd3": "9 Zn at 2.60 to 2.76 Å, 1 Au at 2.87 Å and 2 Pd at 2.91 Å [anticuboctahedron]", "Au": "8 Zn at 2.64 to 2.77 Å, 2 Pd at 2.87 Å and 2 Au at 2.89 Å [anticuboctahedron]", "Zn1 and Zn2": "4 Pd at 2.60 to 2.75 Å, 5 Zn at 2.69 to 2.96 Å and 3 Au at 2.69 to 2.77 Å [anticuboctahedron]", "Zn3": "5 Pd at 2.60 to 2.76 Å, 1 Au at 2.68 Å and 6 Zn at 2.69 to 2.89 Å [anticuboctahedron]", "Zn4": "8 Zn at 2.66 to 2.86 Å and 4 Pd (1 at 2.66, 1 at 2.68 and 2 at 2.76 Å) [anticuboctahedron]", "Zn5": "4 Pd (1 at 2.63, 2 at 2.64 and 1 at 2.66 Å), 1 Au at 2.64 Å and 7 Zn at 2.67 to 2.82 Å [anticuboctahedron]", "Zn6": "7 Pd at 2.61 to 2.77 Å and 5 Zn at 2.66 to 2.81 Å [anticuboctahedron]"}, "lowest_mixture_of_other_formulas": [{"formula": "PdZn", "space_group": "P4/mmm", "share_of_atoms": 0.4, "formation_energy_eV_per_atom": -0.596, "structure_is_from": "the Materials Project"}, {"formula": "PdZn3", "space_group": "I4/mmm", "share_of_atoms": 0.4, "formation_energy_eV_per_atom": -0.376, "structure_is_from": "the Materials Project"}, {"formula": "AuZn", "space_group": "P2_13", "share_of_atoms": 0.2, "formation_energy_eV_per_atom": -0.232, "structure_is_by_analogy": true}], "energy_above_that_mixture_meV_per_atom": 27}, "notes_on_the_results": {"notes": ["The AuZn in the mixture lies 10 meV per atom below a measured form, which is in space group Pm-3m (COD 1510322).", "No lower state came from starting with parallel spins."]}, "run_times": {"relaxation_and_ground_state": ["The learned potential PET-MAD, first guess at the structure, which DFT may not use (20 atoms): 16 s on 4 vCPUs (AMD EPYC).", "r²SCAN single point (20 atoms, 36 k-points, spin-polarised): 30 s on 4 vCPUs (Intel Xeon).", "r²SCAN single point, 4 runs (20 atoms): from 12 s (120 k-points, spin-polarised, light settings) to 37 s (320 k-points) on 16 vCPUs, summing to 90 s.", "r²SCAN relaxation, 2 runs (20 atoms): 37 s (140 k-points, 6 steps) and 60 s (320 k-points, 4 steps) on 16 vCPUs (Intel Xeon).", "r²SCAN single point with band energies (20 atoms, 168 k-points, bands at 234 k-points): 55 s on 16 vCPUs (Intel Xeon).", "r²SCAN single point with density of states (20 atoms, 72 k-points, 576-point k-mesh for the density of states): 58 s on 16 vCPUs (Intel Xeon).", "r²SCAN+SOC single point with density of states (20 atoms, 72 k-points, 576-point k-mesh for the density of states): 2.3 min on 16 vCPUs (Intel Xeon).", "Together these used 2.0 vCPU-hours."]}}